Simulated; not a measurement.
{"formula": "CsRb2MnO4", "space_group": "I-42m", "property": "relaxed structure and formation energy", "method": {"name": "r²SCAN+U (U = 1.7 eV on Mn)", "program": "dft", "known_error": "On oxides and halides with a U in our tests, it missed measured formation enthalpies by 0.03 eV per atom and volumes by 1% on average. Its competing phases and elements may have used any of our builds. Put on one zero, their energies agreed within 0.13 meV per atom in nine of ten, but about one magnetic run in fifty ended in another state."}, "notes": ["A learned potential took the relaxation's first steps, and DFT finished it. No distortion of lower symmetry was looked for, except any that an order of spins or orbitals brings, so the crystal may be unstable against one.", "The hull is built from a list of measured and predicted phases of these elements, in the same method. Most of those were relaxed by a learned potential and then loosely by DFT, which in a few left the potential's cell as it was.", "The energies of the metals with a U, and of O₂, F₂ and Cl₂, each have a shift that is fitted to measured formation enthalpies.", "The formation energy is relative to bcc Cs, bcc Rb, Mn's fitted energy and O₂'s fitted energy.", "Our list of phases has no other structure of this formula, so none was compared.", "Its gap is called direct or indirect in the zone of the magnetic cell, which is twice as large as the crystal's primitive cell and folds its bands.", "In our tests on oxides, the gap in r²SCAN with a U missed measured ones by 0.5 eV on average, and was about as often too wide as too narrow.", "r²SCAN+U can choose the wrong magnetic order, or give one to a crystal that really has none."], "caution": "Some of these results are doubtful; see the notes after them.", "values": {"formation_energy_eV_per_atom": -1.741, "energy_above_hull_meV_per_atom": 52, "band_gap_eV": 2.43, "gap_is_direct": true, "least_direct_gap_eV": 2.43, "density_g_per_cm3": 4.08, "volume_Å3_per_atom": 21.52, "magnetic_order": "antiferromagnetic", "kind_of_order_is_decided_in_this_method": false, "net_moment_μB_per_formula_unit": 0.0, "dimensions_of_bonding": 3, "is_polar": false, "nearest_neighbours_Å": {"Mn–O": 1.7, "Rb–O": 2.74, "Cs–O": 3.18}, "neighbours": {"Cs": "8 O (4 at 3.18 and 4 at 3.48 Å)", "Rb": "4 O at 2.74 Å [RbO₄, with angles of 97 and 140°]", "Mn": "4 O at 1.70 Å [MnO₄ tetrahedron]", "O": "1 Mn at 1.70 Å, 2 Rb at 2.74 Å and 2 Cs at 3.18 and 3.48 Å"}, "shortest_distances_of_other_pairs_Å": {"Cs–Mn": 3.82, "Rb–Rb": 3.82, "Cs–Rb": 3.86, "Rb–Mn": 3.86}, "lowest_mixture_of_other_formulas": [{"formula": "Rb3MnO4", "space_group": "Pnma", "share_of_atoms": 0.667, "formation_energy_eV_per_atom": -1.792, "structure_is_by_analogy": true}, {"formula": "Cs3MnO4", "space_group": "Pnma", "share_of_atoms": 0.333, "formation_energy_eV_per_atom": -1.795, "structure_is_by_analogy": true}], "energy_above_that_mixture_meV_per_atom": 52}, "structure": {"cell": {"a": 6.716, "c": 7.634}, "sites": [["Cs", "2a", 0, 0, 0], ["Rb", "4d", 0, 0.5, 0.25], ["Mn", "2b", 0, 0, 0.5], ["O", "8i", 0.1474, 0.1474, 0.3738]], "relaxed_in": "r²SCAN+U (U = 1.7 eV on Mn)", "before_relaxation": {"source": "a calculated one, made by putting other elements into a structure from the Materials Project or the Crystallography Open Database and relaxing it with the learned potential PET-OMat", "space_group": "I-42m", "cell": {"a": 6.785, "c": 7.869}, "sites": [["Cs", "2a", 0, 0, 0], ["Rb", "4d", 0, 0.5, 0.25], ["Mn", "2b", 0, 0, 0.5], ["O", "8i", 0.1481, 0.1481, 0.3754]]}}, "notes_on_the_results": {"notes": ["The lowest orders that were compared lie within 1 meV per magnetic atom of each other, so in this method the crystal would order only below about 10 K, if at all, unless other pairs of spins couple more strongly.", "The magnetic order is undecided, since the lowest states are too close to rank with confidence.", "The gap depends on the order: in r²SCAN+U and on the same k-points, another state, with a net moment of 2.0 μB per formula unit, has a gap that is 0.13 eV narrower.", "Occupations of the d shells' natural orbitals, out of 1 for each spin, with U = 1.7 eV on Mn: Mn, majority 0.99 × 2, 0.48 × 3 and minority 0.39, 0.38 × 2, 0.26 × 2.", "The electrons with a U may settle in several states, and this is the lowest that a search found in this cell."]}, "run_times": {"relaxation_and_ground_state": ["r²SCAN+U single point, 13 runs: from 5 s (8 atoms, 45 k-points, light settings) to 61 s (16 atoms, 108 k-points, spin-polarised) on 4 vCPUs, summing to 4.8 min.", "r²SCAN+U search for the lowest filling of the orbitals, 2 runs (spin-polarised, light settings): 5 s (8 atoms, 16 k-points) and 10 s (16 atoms, 8 k-points) on 4 vCPUs.", "r²SCAN+U relaxation (8 atoms, 75 k-points, spin-polarised, 5 steps): 15 s on 4 vCPUs (Intel Xeon 6975P-C).", "r²SCAN+U single point with band energies, 2 runs (16 atoms, 108 k-points, spin-polarised): 2.4 min (bands at 41 k-points) and 2.5 min (bands at 55 k-points) on 4 vCPUs (Intel Xeon).", "Together these used 41 vCPU-minutes."]}}